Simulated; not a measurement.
{"material": "amorphous SiO₂/largely crystalline HfO₂ with an oxide layer of 75% Ge and 25% Sr", "family": "dipole layers between amorphous silica and largely crystalline hafnia", "design": {"dopant": "Ge", "codopant": "Sr", "share": 25}, "added_cations_1e14_per_cm2": {"Ge": 5.44, "Sr": 1.81}, "method": "Learned potentials made this structure. NEP89 quenched the two films, and PET-MAD relaxed them, and then, with every mass set to 25 u, melted the middle of the stack at 5000 K, held it at 3200 K for 4.5 ps, cooled it to 1400 K in 9 ps and then to 100 K, and relaxed it. r²SCAN at 500 eV (PAW, Γ point, dipole correction) then relaxed it for up to 12 steps, towards 0.12 eV/Å. Atoms tagged 0 stayed where the potentials put them, and those tagged 2 moved as one body. The undoped stacks' and crystalline oxides' values were calculated beforehand in the DFT code, with the same PAW files. A threshold shift is the vacuum step of a blank, which is the same stack with a layer of HfO₂, less this stack's.", "check_against_measurements": "This method missed its check: for six elements, differences between mean shifts were 0.32 V off, where 0.25 was allowed and predicting no change gives 0.44. That supports a large change's direction, and not its size. The other quantities are unchecked. No measured shift was compared for Ge. Measured with Sr alone, in other stacks: the most negative of five caps of unknown dose (Kirsch et al., Applied Physics Letters, 2008), whose shifts were 0.25 to 0.6 V in size (Sivasubramani et al., VLSI Symposium 2007).", "limits": "There is no silicon channel, gate metal or fixed charge, and the layer was put at the interface by hand. The potentials have no explicit long-range electrostatics. PET-MAD's energies favour large dipoles more than r²SCAN's do, so it probably exaggerates differences between layers. The slab's free faces can set its gap. The melt's height is fixed by an assumed volume for each oxide, which the added thickness mostly repeats.", "note": "This is one small glass. Its step scatters from glass to glass by 0.6 to 1.2 V, depending on the layer, so only the mean of many is a prediction. A state's shares are as the DFT code divides it among the atoms, and another division would give other shares.", "zero_of_the_shifts": "The blank only adds HfO₂ to HfO₂, which should shift nothing, yet its vacuum step lies 0.26 ± 0.05 V from that of the stack with no layer, for an unknown cause. So the zero of these shifts is unsure by about that much, and those from the blank were mostly more negative than the measured ones.", "threshold_shift_of_all_cells_V": {"mean": -0.5, "standard_error": 0.07, "cells": 128, "mean_from_the_stack_with_no_layer": -0.235}, "r2SCAN": {"vacuum_step_hafnia_less_silica_eV": -1.746, "slab_gap_eV": 3.573, "highest_filled_state_shares": {"Si": 0.0, "O": 0.95, "Hf": 0.0, "Sr": 0.01, "Ge": 0.03}, "lowest_empty_state_shares": {"Si": 0.02, "O": 0.55, "Hf": 0.15, "Sr": 0.01, "Ge": 0.27}, "threshold_shift_V": 0.354, "largest_force_left_eV_per_angstrom": 0.083, "dopants": {"Ge": {"effective_coordination_number": 4.16, "oxygen_bond_angstrom": 1.785, "share_of_its_oxygens_on_Si": 0.3, "share_of_its_oxygens_on_Hf": 0.57}, "Sr": {"effective_coordination_number": 4.9, "oxygen_bond_angstrom": 2.533, "share_of_its_oxygens_on_Si": 0.25, "share_of_its_oxygens_on_Hf": 0.75}}, "Si_O_Si_bridges": 43, "oxygens_on_one_Si": 10, "O_O_bonds": 0}, "structure_from_the_learned_potentials": {"cell_angstrom": [10.5, 10.5, 29.0], "elements": "Si O O O O O O O O O Si Si O Si O O O O O Si O O Si Si Si O O Si O O O O O Si Si Si Si O O O Si O Si O O Si O Si O O O O O O O Si Si O O Si O Si Si O O Si O O O O O Si Hf Hf O Hf Hf O O O Hf O Hf O O O O O O O O O O O Hf Hf O O O O O O O O O O O Hf O O O Hf O Hf Hf O Hf O O Hf O Hf Hf O O Hf O O Hf O O Hf Hf O Hf O O O Hf O Hf O O Hf O O O O O Sr Ge Ge O O Ge O O O O Ge O O Sr Ge O Ge", "tags": "0100100000001111101000011001101000111101010101101010101100100110000111101112121222122222222111221122211212211212121112121222111221112121111212211111111111111111111111", "positions_angstrom": [[1.001, 0.464, 6.197], [0.579, 9.086, 9.742], [0.733, 9.462, 5.57], [10.414, 1.648, 5.855], [2.093, 0.102, 11.471], [9.079, 9.995, 8.534], [3.467, 5.588, 7.409], [7.79, 6.24, 5.209], [2.524, 7.428, 5.584], [0.857, 7.606, 7.522], [3.625, 1.691, 6.66], [9.263, 5.832, 5.791], [10.377, 1.223, 12.555], [4.693, 7.956, 13.337], [7.089, 1.842, 12.501], [5.176, 8.32, 14.849], [7.536, 6.492, 11.425], [1.061, 4.887, 7.758], [0.068, 1.115, 10.035], [0.24, 6.236, 8.151], [2.949, 3.075, 7.147], [9.174, 3.035, 7.888], [0.988, 7.881, 5.919], [0.815, 5.096, 13.613], [2.385, 4.098, 11.246], [4.939, 6.402, 5.26], [7.831, 2.153, 5.83], [0.982, 1.25, 11.352], [0.364, 6.475, 9.742], [4.55, 7.909, 7.341], [5.191, 1.716, 10.351], [6.599, 3.22, 7.888], [0.977, 0.293, 7.802], [2.572, 4.368, 8.021], [7.621, 4.944, 11.054], [0.042, 10.374, 9.02], [0.821, 7.776, 10.617], [7.492, 9.016, 10.395], [10.41, 6.859, 5.199], [8.737, 4.228, 11.925], [3.802, 6.824, 6.376], [7.759, 2.298, 10.058], [9.294, 2.764, 6.265], [8.033, 4.854, 9.484], [5.089, 1.95, 5.993], [6.65, 7.738, 10.941], [2.758, 4.328, 9.664], [7.906, 3.385, 8.865], [1.384, 5.148, 12.044], [3.947, 0.714, 7.894], [3.706, 9.122, 12.79], [9.305, 6.053, 7.416], [8.523, 8.523, 14.033], [6.349, 5.993, 7.37], [0.238, 6.508, 14.196], [6.478, 2.417, 11.098], [7.565, 9.588, 8.864], [6.233, 4.165, 5.434], [2.428, 7.957, 10.907], [6.339, 5.727, 5.764], [6.504, 0.295, 8.639], [4.949, 0.525, 9.221], [3.14, 9.386, 11.278], [2.498, 0.951, 5.749], [7.126, 8.416, 7.845], [6.422, 2.822, 6.301], [9.533, 4.225, 5.539], [10.377, 7.838, 11.893], [5.709, 7.235, 9.696], [3.704, 4.014, 12.213], [4.251, 9.835, 10.14], [5.906, 7.376, 8.076], [0.099, 10.294, 18.328], [7.225, 10.344, 18.192], [9.151, 1.272, 18.497], [8.839, 7.003, 23.372], [5.357, 8.1, 19.673], [1.835, 8.257, 21.788], [3.478, 9.346, 20.191], [1.838, 0.283, 21.983], [3.588, 9.669, 22.272], [5.337, 8.257, 21.79], [8.791, 2.35, 16.557], [0.091, 5.853, 23.796], [3.588, 3.046, 23.743], [8.838, 5.531, 21.986], [0.088, 8.293, 23.745], [5.336, 3.007, 21.787], [7.084, 3.045, 23.742], [7.087, 8.296, 23.748], [3.589, 0.606, 23.796], [1.883, 9.246, 18.116], [3.722, 6.866, 19.909], [6.972, 8.832, 16.71], [3.588, 4.418, 22.272], [0.088, 9.668, 22.274], [8.419, 3.807, 17.958], [7.141, 7.041, 19.513], [0.088, 3.045, 23.741], [7.087, 0.606, 23.801], [1.838, 3.008, 21.787], [7.19, 9.41, 20.196], [1.673, 1.641, 14.533], [3.588, 5.856, 23.799], [3.637, 4.286, 20.067], [8.837, 8.258, 21.79], [5.34, 0.282, 21.982], [3.424, 0.148, 18.491], [3.786, 1.756, 19.679], [5.337, 5.532, 21.983], [0.09, 3.224, 16.559], [7.087, 9.668, 22.276], [1.475, 1.369, 18.586], [1.839, 7.003, 23.37], [5.421, 3.036, 19.6], [2.399, 3.835, 17.842], [8.987, 2.651, 13.058], [8.837, 0.281, 21.987], [0.332, 0.523, 16.395], [5.338, 1.753, 23.37], [5.321, 4.149, 17.729], [8.838, 1.754, 23.372], [5.337, 7.003, 23.372], [7.086, 5.856, 23.796], [4.747, 4.115, 14.994], [1.815, 2.185, 16.445], [6.787, 1.65, 19.337], [0.088, 0.606, 23.797], [1.839, 1.755, 23.37], [0.075, 3.758, 19.955], [0.338, 9.586, 20.197], [1.756, 7.943, 19.693], [7.086, 4.419, 22.272], [0.678, 9.384, 14.112], [0.089, 4.419, 22.271], [2.17, 4.761, 14.523], [7.036, 4.112, 20.22], [10.166, 7.097, 19.639], [8.606, 2.894, 19.664], [1.84, 5.533, 21.98], [1.984, 2.983, 19.642], [3.584, 8.296, 23.742], [8.837, 3.007, 21.788], [3.581, 5.561, 18.367], [4.137, 6.462, 13.335], [9.14, 1.311, 14.665], [5.262, 9.766, 18.438], [5.923, 8.19, 12.304], [10.296, 3.889, 13.88], [10.29, 5.394, 17.684], [3.753, 4.818, 13.764], [6.117, 4.368, 16.096], [6.663, 6.032, 15.886], [1.86, 6.471, 18.24], [10.082, 8.065, 13.599], [7.293, 0.955, 16.6], [8.931, 9.1, 18.382], [7.447, 3.446, 15.451], [3.497, 1.131, 16.811], [5.924, 7.555, 16.309], [4.823, 7.119, 17.636], [6.25, 4.046, 11.23], [7.028, 10.22, 14.502], [8.613, 7.98, 19.848], [1.668, 2.674, 11.3], [0.317, 0.536, 14.526]]}, "structure_after_r2SCAN": {"cell_angstrom": [10.5, 10.5, 29.0], "elements": "Si O O O O O O O O O Si Si O Si O O O O O Si O O Si Si Si O O Si O O O O O Si Si Si Si O O O Si O Si O O Si O Si O O O O O O O Si Si O O Si O Si Si O O Si O O O O O Si Hf Hf O Hf Hf O O O Hf O Hf O O O O O O O O O O O Hf Hf O O O O O O O O O O O Hf O O O Hf O Hf Hf O Hf O O Hf O Hf Hf O O Hf O O Hf O O Hf Hf O Hf O O O Hf O Hf O O Hf O O O O O Sr Ge Ge O O Ge O O O O Ge O O Sr Ge O Ge", "tags": "0100100000001111101000011001101000111101010101101010101100100110000111101112121222122222222111221122211212211212121112121222111221112121111212211111111111111111111111", "positions_angstrom": [[1.001, 0.464, 6.197], [0.541, 9.079, 9.771], [0.733, 9.462, 5.57], [10.414, 1.648, 5.855], [2.101, 0.12, 11.474], [9.079, 9.995, 8.534], [3.467, 5.588, 7.409], [7.79, 6.24, 5.209], [2.524, 7.428, 5.584], [0.857, 7.606, 7.522], [3.625, 1.691, 6.66], [9.263, 5.832, 5.791], [10.426, 1.292, 12.563], [4.766, 7.942, 13.288], [7.131, 1.84, 12.51], [5.298, 8.231, 14.802], [7.524, 6.487, 11.441], [1.061, 4.887, 7.758], [0.064, 1.11, 10.032], [0.24, 6.236, 8.151], [2.949, 3.075, 7.147], [9.174, 3.035, 7.888], [0.988, 7.881, 5.919], [1.026, 5.083, 13.622], [2.468, 4.079, 11.209], [4.939, 6.402, 5.26], [7.831, 2.153, 5.83], [0.991, 1.282, 11.329], [0.375, 6.46, 9.737], [4.55, 7.909, 7.341], [5.216, 1.713, 10.36], [6.599, 3.22, 7.888], [0.977, 0.293, 7.802], [2.572, 4.368, 8.021], [7.641, 4.941, 11.072], [0.039, 10.369, 9.021], [0.84, 7.757, 10.607], [7.534, 9.01, 10.387], [10.41, 6.859, 5.199], [8.743, 4.264, 11.998], [3.802, 6.824, 6.376], [7.771, 2.297, 10.052], [9.294, 2.764, 6.265], [8.06, 4.844, 9.508], [5.089, 1.95, 5.993], [6.681, 7.745, 10.926], [2.822, 4.344, 9.641], [7.906, 3.385, 8.865], [1.54, 5.162, 12.046], [3.947, 0.714, 7.894], [3.724, 9.075, 12.783], [9.305, 6.053, 7.416], [8.663, 8.396, 14.071], [6.349, 5.993, 7.37], [0.473, 6.493, 14.252], [6.513, 2.402, 11.108], [7.565, 9.588, 8.864], [6.233, 4.165, 5.434], [2.441, 7.972, 10.88], [6.339, 5.727, 5.764], [6.504, 0.295, 8.639], [4.954, 0.533, 9.223], [3.144, 9.397, 11.28], [2.498, 0.951, 5.749], [7.126, 8.416, 7.845], [6.422, 2.822, 6.301], [9.533, 4.225, 5.539], [10.42, 7.709, 11.902], [5.719, 7.244, 9.7], [3.8, 3.914, 12.142], [4.259, 9.845, 10.147], [5.906, 7.376, 8.076], [0.403, 10.161, 18.141], [7.497, 10.225, 18.026], [9.464, 1.162, 18.371], [9.146, 6.856, 23.176], [5.644, 7.951, 19.475], [2.143, 8.11, 21.592], [3.755, 9.204, 19.991], [2.146, 0.136, 21.786], [3.895, 9.523, 22.075], [5.645, 8.111, 21.594], [9.182, 2.141, 16.472], [0.399, 5.706, 23.599], [3.895, 2.9, 23.546], [9.146, 5.384, 21.79], [0.396, 8.146, 23.548], [5.644, 2.86, 21.59], [7.392, 2.898, 23.546], [7.395, 8.149, 23.551], [3.897, 0.46, 23.6], [2.157, 9.098, 17.909], [4.008, 6.733, 19.711], [7.236, 8.719, 16.563], [3.896, 4.271, 22.075], [0.396, 9.521, 22.078], [8.668, 3.675, 17.738], [7.442, 6.922, 19.312], [0.396, 2.898, 23.544], [7.395, 0.459, 23.605], [2.146, 2.861, 21.59], [7.499, 9.277, 20.004], [1.882, 1.578, 14.364], [3.896, 5.709, 23.602], [3.946, 4.162, 19.872], [9.145, 8.111, 21.594], [5.648, 0.135, 21.786], [3.702, 0.017, 18.302], [4.096, 1.635, 19.46], [5.644, 5.385, 21.787], [0.412, 3.157, 16.477], [7.395, 9.521, 22.08], [1.771, 1.23, 18.425], [2.147, 6.856, 23.174], [5.739, 2.902, 19.398], [2.776, 3.667, 17.639], [8.917, 2.804, 13.268], [9.145, 0.134, 21.791], [0.497, 0.516, 16.235], [5.646, 1.606, 23.174], [5.673, 3.986, 17.478], [9.145, 1.607, 23.175], [5.645, 6.856, 23.176], [7.394, 5.71, 23.6], [5.093, 4.032, 14.756], [2.097, 2.071, 16.266], [7.106, 1.529, 19.209], [0.396, 0.459, 23.6], [2.147, 1.608, 23.173], [0.382, 3.645, 19.772], [0.638, 9.456, 20.004], [2.054, 7.796, 19.495], [7.394, 4.272, 22.075], [0.815, 9.362, 13.977], [0.397, 4.272, 22.074], [2.415, 4.73, 14.492], [7.335, 4.004, 20.024], [10.464, 6.989, 19.422], [8.913, 2.817, 19.48], [2.148, 5.386, 21.783], [2.294, 2.864, 19.438], [3.892, 8.15, 23.545], [9.145, 2.86, 21.591], [3.874, 5.42, 18.167], [4.298, 6.414, 13.196], [9.278, 1.193, 14.592], [5.546, 9.649, 18.285], [5.993, 8.276, 12.283], [10.467, 3.91, 13.879], [10.499, 5.378, 17.375], [3.967, 4.764, 13.649], [6.472, 4.245, 15.866], [6.995, 5.922, 15.675], [2.145, 6.296, 18.056], [10.226, 8.001, 13.604], [7.504, 0.927, 16.507], [9.233, 8.984, 18.179], [7.843, 3.343, 15.143], [3.741, 0.952, 16.6], [6.216, 7.43, 16.13], [5.137, 6.954, 17.458], [6.281, 4.033, 11.248], [7.194, 10.176, 14.355], [8.911, 7.866, 19.647], [1.696, 2.691, 11.213], [0.468, 0.541, 14.283]]}, "run_times": ["melt and quench of 2 cells with the learned potential PET-MAD, 64 runs (166 atoms): 2,012 to 7,295 s each on 4 vCPUs (AMD EPYC, Intel Xeon).", "r²SCAN relaxation, 128 runs (166 atoms): 103 to 1,021 s each on 16 vCPUs (AMD EPYC, Intel Xeon).", "HSE06 single point, 4 runs (166 atoms): 735 to 802 s each on 16 vCPUs (AMD EPYC, Intel Xeon)."]}